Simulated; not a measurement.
{"formula": "Ta2NbGe", "space_group": "Cmcm", "property": "optical response and colour of a metal", "method": {"name": "r²SCAN", "program": "dft", "known_error": "In our tests on 21 metals, its reflectance near 633 nm missed the measured one by 4 percentage points in the median, but by 19 to 28 in copper, TiN and AuAl₂, and in an earlier test by 38 in VN."}, "notes": ["The spectrum is that of independent particles, without local fields or spin–orbit coupling. The free electrons' damping isn't calculated, but taken as 0.1 eV. The transitions between bands are smeared by 0.1 eV, and their lifetimes, which would smooth peaks and dips, are left out.", "A reflectance is a flat surface's at normal incidence, and the colour is that of its mirror reflection in daylight. They and ε are means over polarisations. The film is free-standing and has that mean ε, and the sunlight is AM1.5G. The sphere is far smaller than the wavelength, and a value for a range is a mean over photon energy.", "The lowest plasmon is taken as the first energy at which ε₁ rises through zero with an ε₂ under 2, or under 5 if that zero is sharp. The strongest peak of energy loss can lie far higher. Over 8 eV ε₁ often grazes zero, so the plasmon can be many eV wide, and another zero could have counted. Its energy hasn't been tested against measurement."], "values": {"unscreened_plasma_energy_of_free_electrons_eV": 3.55, "least_unscreened_plasma_energy_over_polarisations_eV": 3.21, "polarisation_of_plasmon_and_onset": "along b", "lowest_plasmon_eV": 20.72, "interband_onset_eV": null, "reflectance_percent": {"450 nm": 53, "550 nm": 52, "633 nm": 54, "650 nm": 55}, "permittivity_at_633_nm": {"ε1": 3.5, "ε2": 24}, "interband_ε2": {"0.5 eV": 58, "0.75 eV": 45, "1 eV": 37, "1.25 eV": 32, "1.5 eV": 28, "2 eV": 23, "3 eV": 16, "5 eV": 13}, "colour_CIELAB": {"L*": 78, "a*": 1, "b*": 0, "C*": 1}, "sunlight_absorbed_by_an_opaque_piece_percent": 43, "daylight_through_a_10_nm_film_percent": 20, "width_of_hyperbolic_range_eV": 0.0, "absorption_of_a_small_sphere_in_water_um2_per_um3": {"400 to 700 nm": 12, "700 to 1350 nm": 4.4}, "mean_interband_ε2_from_800_to_2500_nm": 38}, "structure": {"cell": {"a": 3.482, "b": 9.872, "c": 8.13}, "sites": [["Ta", "8f", 0, 0.1397, 0.0524], ["Nb", "4c", 0, 0.4624, 0.25], ["Ge", "4c", 0, 0.7506, 0.25]], "relaxed_in": "r²SCAN", "starting_structure": "a calculated one from the Alexandria database"}, "ground_state": {"method": "r²SCAN", "program": "dft", "energy_above_hull_meV_per_atom": 56, "magnetic_order": "none"}, "notes_on_the_results": {"notes": ["The free electrons' plasma energy is 3.55 eV (3.6 along a, 3.8 along b and 3.2 along c). The plasmon is given for light polarised along b, where the crystal conducts best. That polarisation's ε₁ first rises through zero at 1.36 eV, but with an ε₂ of 31 that is too damped to count as a plasmon. The lowest zero that is sharp, or has little loss, is the plasmon at 20.72 eV.", "For light polarised along b, the ε₂ of the transitions between bands is already over 1 at 0.3 eV, the lowest energy that is looked at, so no onset is given. A clear window, in which it stays under 1 just above the plasmon, is looked for only where the plasmon lies under 5 eV.", "At 633 nm, depending on the polarisation, it reflects 55% along a, 56% along b and 51% along c, a contrast of 5 points.", "The absorption of a small sphere of it in water has no strong, clear peak between 0.5 and 5 eV, but rises to 41 μm² per μm³ by 5 eV. The sphere's plasmon needs ε₁ near −3.5 and a small ε₂.", "From 3.88 eV to 4.78 eV, ε₁ is negative for one polarisation and positive for another, and that is the widest of several such stretches. But to count as hyperbolic it has to be larger in size than ε₂ in both, and no such range is 0.05 eV wide. Within that stretch it comes nearest at 4.28 eV, where ε is 3.0 + 12i along a, −2.8 + 15i along b and 0.19 + 14i along c."]}, "run_times": {"this_property": ["r²SCAN single point with independent-particle optics (8 atoms, 432 k-points, 216-point k-mesh for the optics, 126 bands, k·p interpolation between the k-points): 1.9 min on 4 vCPUs (AMD EPYC)."]}}